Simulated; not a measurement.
{"formula": "NaAlSiO4", "space_group": "Pca2_1", "property": "point defect", "of": {"defect": "Al on Si's site", "site": ["Si", "4a", 0.2225, 0.0468, 0.3741]}, "method": {"name": "r²SCAN supercell at one k-point, searched from several starting structures in PBEsol, relaxed in VASP, given its energies by single points in our DFT code, corrected for its size, and set against HSE06's band edges", "program": "VASP 6.6.1 for the supercells' structures, with our DFT code for their energies, our DFT code for the band edges and the permittivity, and pydefect 0.10.1 for the correction", "known_error": "This sort of defect wasn't checked systematically, but donors' levels deeper than 0.1 eV were 0.4 eV from measured ones on average, and anion vacancies' 0.6 eV; formation energies were 0.5 eV off for Schottky and Frenkel pairs, nearly all in halides, and a like calculation of neutral oxygen vacancies was 0.8 eV off. All those tests but the oxygen vacancies' had VASP's energies for the supercells, and not our DFT code's. The cells weren't relaxed again in our DFT code, which would usually change the energies only slightly. A capture's relaxation and emission peak are more sensitive to that."}, "notes": ["Charges from +1 to −1 were calculated, in a supercell of 112 atoms whose images lie 10.3 Å apart. There, at one mean-value k-point, away from Γ, VASP relaxed twelve defect structures with PBEsol, and then, with r²SCAN, the best at each charge that the defect held. A relaxation stops, often at its first step in the second functional, once it is predicted to gain under 4 meV more in the first or 8 meV in the second, and that gain is counted. One that runs out of steps may have up to 50 meV left. The size correction (after Kumagai and Oba) uses a static permittivity of 4.6 to 5.6 by axis. Of two sites it is on the one that is lowest at a charge of −1, by 0.06 eV in PBEsol. Its other charges were started only there, and on another site its levels may differ.", "The remaining notes are on the crystal's structure and ground state.", "The gap in r²SCAN is typically 20 to 30% too narrow, by our tests."], "caution": "Some of these results are doubtful; see the notes after them.", "structure": {"cell": {"a": 10.259, "b": 5.16, "c": 13.999}, "sites": [["Na", "4a", 0.0243, 0.0487, 0], ["Na", "4a", 0.2123, 0.5582, 0.2476], ["Al", "4a", 0.0274, 0.9404, 0.7491], ["Al", "4a", 0.2203, 0.5472, -0.003], ["Si", "4a", 0.0312, 0.4412, 0.6224], ["Si", "4a", 0.2225, 0.0468, 0.3741], ["O", "4a", 0.0024, 0.856, 0.1515], ["O", "4a", -0.0075, 0.6241, 0.7124], ["O", "4a", 0.0575, 0.4882, 0.0296], ["O", "4a", 0.0708, 0.9875, 0.3482], ["O", "4a", 0.1837, 0.483, 0.5975], ["O", "4a", 0.1908, 0.9628, 0.7825], ["O", "4a", 0.2632, 0.8754, 0.4667], ["O", "4a", 0.2444, 0.3517, 0.3979]], "relaxed_in": "r²SCAN", "starting_structure": "a measured one from the Crystallography Open Database"}, "values": {"host_band_gap_eV": 6.52, "stable_charges": null, "transition_levels": [{"charges": "0/-1", "above_valence_band_eV": 1.77, "below_conduction_band_eV": 4.75}], "formation_energy_with_fermi_level_at_valence_band_top_eV": {"+1": null, "0": 2.34, "-1": 4.12}, "formation_energy_with_fermi_level_in_mid_gap_eV": 0.86, "growth_for_these_energies": {"favours_the_defect": "most", "chemical_potentials_from_elements_at_0_K_eV": {"Al": -6.62, "Si": -7.37}, "in_equilibrium_with": ["O₂ gas at 1000 K and 1 bar", "solid NaAlO₂ from the Materials Project", "solid Al₂O₃ from the Materials Project"]}, "opposite_growth": {"chemical_potentials_from_elements_at_0_K_eV": {"Al": -1.62, "Si": 0.0}, "in_equilibrium_with": ["elemental Si", "solid NaAlSi₂O₆ from the Materials Project", "solid Na₂SiO₃ from the Materials Project"], "adds_to_formation_energy_eV": 2.38}, "unpaired_electrons": {"0": 1, "-1": 0}, "capture_of_a_carrier": {"charge_before": 0, "captures": "electron", "zero_phonon_line_eV": 4.75, "relaxation_energy_eV": null, "mean_phonon_energy_meV": null, "huang_rhys_factor": null, "classical_barrier_to_nonradiative_capture_eV": null, "emission_peak_if_radiative_eV": null, "emission_width_at_300_K_eV": null}}, "ground_state": {"method": "r²SCAN", "program": "our DFT code", "energy_above_hull_meV_per_atom": 0, "magnetic_order": "none"}, "notes_on_the_results": {"notes": ["Aligned by the mean electrostatic potential, HSE06's valence-band top lies 0.84 eV below r²SCAN's, and its conduction-band bottom 0.26 eV above r²SCAN's, whose gap is 5.42 eV with the supercell's settings. Unless it is said below, a deep level stays put while those edges move, so its depth changes by that edge's shift.", "The formation energies and levels are from single points in our DFT code with r²SCAN, at the same k-point, on the structures that VASP relaxed: the perfect cell's and the defect's at charges of +1, 0 and −1. The elements' energies are our DFT code's too, as the chemical potentials are. The structures, the spins, the orbitals that decide which states count and the relaxation that follows a capture are VASP's. So are r²SCAN's own gap and band edges above.", "It isn't known whether the defect can turn positive.", "At a charge of −1, it has 4 O at 1.74 Å, where Si had 4 O at 1.62 Å. At a charge of 0, with one unpaired electron and 83% of the atoms' spin on two O, it has 4 O at 1.71 to 1.76 Å, where Si had 4 O at 1.62 Å.", "At a charge of 0 the defect can capture an electron from the conduction-band bottom, which frees 4.75 eV. The energy that the atoms then give to phonons is too sensitive to the small forces that were left on the initial structure, so it isn't given, and nor is what follows from it. Any error in HSE06's gap passes into these energies.", "O₂ is taken as no richer than at 1000 K and 1 bar, and all else is at 0 K. With the Fermi level less than 2.40 eV below the conduction-band bottom its energy is below zero, so it would form until it had pushed the Fermi level back.", "At a charge of +1, where it isn't stable, the last carriers may be the band's own, which only so small a cell holds near the defect. Only the nearest neighbours are listed, so longer bonds may be left out. HSE06 often makes so wide a gap too narrow, by a few tenths of an eV or, in the widest, by over 2 eV, so levels may lie further from one edge or both than is given, and one just inside the true gap may be missed. The edges' error also passes into the formation energies of charged states, and of those with a shallow or localised carrier.", "With two or more holes, this defect may have a lower structure than the search found, since two O atoms can then bond, and not every pair was tried. So the values that this is likeliest to change aren't given, and the others are for the structures that were found."]}, "run_times": {"this_property": ["Our DFT code, r²SCAN single point (56 atoms, 16 k-points): 35 s on 4 vCPUs (AMD EPYC).", "Our DFT code, HSE06 single point (56 atoms, 8 k-points): 2.1 min on 32 vCPUs (AMD EPYC).", "Our DFT code, r²SCAN single point with band energies (56 atoms, 32 k-points, bands at 4 k-points): 24 s on 16 vCPUs (AMD EPYC).", "Our DFT code, r²SCAN DFPT Γ-point phonons, permittivity and Born charges with their ground state (56 atoms, 16 k-points, further k-points of its own for the field's response): 3.6 min on 16 vCPUs (AMD EPYC).", "pydefect, finite-size charge corrections, 13 runs: 2 to 4 s each on 4 vCPUs, summing to 38 s.", "Our DFT code, r²SCAN single point, 4 runs (112 atoms, 1 k-point): from 52 s to 2.6 min (spin-polarised, charged cell) on 4 vCPUs (Intel Xeon), summing to 6.6 min.", "Its runs, timed or not, include those on the perfect crystal, and any on an element, but not those behind its hull of competing phases."]}}